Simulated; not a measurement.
{"formula": "Ba4EuPt3O12", "space_group": "C2/m", "property": "band gap", "method": {"name": "HSE06, without phonons or spin–orbit coupling", "program": "dft", "known_error": "In our tests HSE06 and r²SCAN disagreed on which magnets are half-metals, as on Co₂MnSi and Co₂FeSi, and we have no test of one spin's gap against measurement."}, "notes": ["HSE06 exaggerates a metal's splitting of the spins, and can make a half-metal of one that really has no such gap, or no moments.", "The calculation keeps the crystal's symmetry, so it could miss a gap that needs orbitals or charges to order, or atoms to pair.", "Spin–orbit coupling, which is left out, can open a gap in a partly filled 4d or 5d shell.", "The remaining notes are on the crystal's structure and ground state.", "r²SCAN can make the volume of a compound of divalent Eu 5% too small. It also binds trivalent Eu too weakly, by about 0.6 eV for each Eu atom beyond its usual error, in our test against measurement.", "r²SCAN can choose the wrong magnetic order in a metal."], "caution": "The crystal's structure or ground state is in some doubt; see the notes after the results.", "structure": {"cell": {"a": 10.256, "b": 5.861, "c": 11.094, "beta": 113.63}, "sites": [["Ba", "4i", 0.1321, 0, 0.376], ["Ba", "4i", 0.2717, 0, 0.8581], ["Eu", "2a", 0, 0, 0], ["Pt", "2d", 0, 0.5, 0.5], ["Pt", "4i", 0.4337, 0, 0.2334], ["O", "4i", 0.241, 0, 0.093], ["O", "4i", 0.3762, 0, 0.6041], ["O", "8j", 0.0015, 0.2593, 0.8543], ["O", "8j", 0.1113, 0.2775, 0.6463]], "relaxed_in": "r²SCAN", "starting_structure": "a guess, made by putting other elements into another crystal's structure, and relaxing or resizing it with learned potentials"}, "values": {"band_gap_eV": 0.0, "gap_of_one_spin_eV": 3.88}, "ground_state": {"method": "r²SCAN", "program": "dft", "energy_above_hull_meV_per_atom": 3, "band_gap_eV": 0.0, "band_gap_with_spin_orbit_eV": 0.0, "magnetic_order": "ferromagnetic"}, "notes_on_the_results": {"notes": ["It is a half-metal in HSE06: the minority spin has a gap of 3.88 eV, with the Fermi level about 0.4 eV above the gap's lower edge.", "In r²SCAN it is a half-metal too.", "The remaining notes are on the crystal's structure and ground state.", "Its Eu has a moment of about 6 μB, which marks it as trivalent, or nearly so. The real trivalent ion has no moment in its ground state, since its orbital moment, which is left out here, cancels its spin. r²SCAN also puts its one empty majority-spin 4f level at or just above the Fermi level, which closes any real gap or makes it far too narrow.", "The ground state's Fermi level lies about 0.4 eV below a gap of about 2.1 eV, with 2 holes between them for every 20 atoms. r²SCAN puts europium's filled 4f states too high, which often closes a gap, and then makes its magnetic order unreliable. In that functional the crystal's electrons nearly fill whole bands, so the real one may well be a semiconductor."]}, "run_times": {"this_property": ["HSE06 single point with band energies (20 atoms, 64 k-points, bands at 9 k-points, spin-polarised): 79 s on 16 vCPUs (AMD EPYC).", "HSE06 single point with band energies (20 atoms, 64 k-points, bands at 9 k-points, spin-polarised): 3.6 min on 32 vCPUs (Intel Xeon).", "PBEsol+U single point, 2 runs (20 atoms, 15 k-points, spin-polarised): 7 to 9 s each on 4 vCPUs (AMD EPYC).", "PBEsol+U search for the lowest filling of the orbitals (20 atoms, 15 k-points, spin-polarised, light settings): 2.1 min on 4 vCPUs (Intel Xeon).", "Together these used 2.4 vCPU-hours."]}}